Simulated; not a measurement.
{"step": "Ir(EtCp)(cod)* → Ir(cyclo[CCH2CH2CHCHCH2CH2CH])(EtCp)* + H*", "covered_by": "O*, 8 in the cell, or 5.0 a nm²", "abbreviations": {"EtCp": "ethylcyclopentadienyl, C7H9", "cod": "1,5-cyclooctadiene, C8H12"}, "face": "Ir(111)", "about": "Part of a network of reactions for the thermal atomic layer deposition of Ir on itself. The slab was cut from the crystal at rev-vdW-DF2's lattice (a = 3.859 Å), and is 11.1 Å thick, with its lowest 67% of atoms held. In rev-vdW-DF2's tests of this slab with Cl, CO and an adatom, a finer k-mesh than the energies' moved an energy of adsorption by up to 0.02 eV (1.0%), a wider cell (where the site was the same) by 0.05 eV (2.3%), and more held layers by 0.06 eV (2.9%), where the percentages are of those energies' mean size.", "method": "Plane-wave PAW DFT in our DFT code. rev-vdW-DF2 made the structures and vibrations, from starts that learned potentials proposed, and r²SCAN+rVV10, optB88-vdW and RPBE are single points on those structures. optB88-vdW is close kin to rev-vdW-DF2, so their agreement shows little. RPBE has no dispersion, so it binds large fragments too weakly, to the slab and to each other. A star marks what is adsorbed. Energies are electronic, with no zero-point energy unless they say so. PET-MAD ran with D3 dispersion. The slab is Ir150, with its lowest 100 atoms held, in a cell of 1.61 nm² by 32.5 Å, with a dipole correction. Its k-mesh is 2×2 shifted for structures and 3×3 shifted for energies, which are extrapolated from a Gaussian smearing of 0.2 eV. Each energy had a search for lower electronic states. rev-vdW-DF2's also tested for a magnet, and the other methods have spin only where it found one. In a bond or a structure the slab's atoms are marked (s) and the layer's (l), and z is from the slab's highest atom under the layer alone. Atoms count as bonded within 1.22 times the sum of their covalent radii plus 0.1 Å, and hollows of different stacking aren't told apart. Wavenumbers are with the slab held still, so by the reduced mass the stretch of a bond to one of its atoms is too low, by up to about half where that atom is much the lighter. The layer is held still too, so the stretch of a heavy atom's bond to one of its light atoms can be several times too low. The layer's copies are spectators, and whatever the equation names is added to them. Every structure has that same count, which stay whole on the slab but are arranged anew, and its energy is taken against the layer alone, as its own search arranged it, which needn't be the lowest way. What is added can squeeze the spectators into the rest of a small cell, which can cost more than on a wide face at this coverage. Only a metal atom that is added, bare or in a complex, may bond to spectators, and not if one of its ligands is their like. Any other bond to one counts as another species, and so as another step. Whether such a layer would form, or last at a process's temperature, isn't tested here. Each reactant and product is at its lowest found, in a cell of its own with the whole layer. But Ir(EtCp)(cod)* was sought by landing the free molecule, so a lower form may lie behind a barrier. A path may pass through such a form, and the values still count from the given one.", "the_layer_alone_in_rev-vdW-DF2": {"copies_by_their_bonds": {"O to 3 Ir": 8}}, "search": "The learned potential PET-MAD began 18 scans and 40 guesses with the bonds half made, tried tops in 64 further arrangements of the spectators, and refined the lowest. DFT tried 3 of its lowest paths, and a lower one may exist. Moves between sites, of the spectators too, are taken to be faster than the step.", "known_errors": ["Against 15 barriers of small molecules on Ru, Rh, Ir and NiAl, derived from measurements (three are those of functionals that match molecular beams, one of them RPBE), the mean absolute error was 0.41 eV (46% of the mean size) in rev-vdW-DF2, 0.50 (55%) in r²SCAN+rVV10, 0.35 (39%) in optB88-vdW and 0.16 (18%) in RPBE. On average rev-vdW-DF2 put the 7 from the gas 0.56 eV (77%) too low, the 5 splittings on the surface 0.29 eV (31%) too low and the 3 recombinations 0.28 eV (22%) too high. In rev-vdW-DF2, 29 differences between them of over 0.2 eV (0.87 on average) were 58% off, and 86% had the right sign. So rev-vdW-DF2 missed our pass mark (0.2 eV and 25%, with differences under 50% off and 85% right in sign). RPBE met it. Trends between faces are barely tested. No measured case had a halogen, a precursor or a large ligand, or was on Mo or a silicide.", "In all 26 whole reactions that were checked against tabulated enthalpies (of metal halides, carbonyls and RuO₄), all four methods put the way from the gaseous precursor to the film too far uphill, by a mean 1.6 to 1.9 eV a molecule (47% to 57% of the mean size). Their spread doesn't show this error, and how it's shared among the steps is unknown.", "That check is of clean faces. Among spectators only two values were checked, water's binding among O on Ru and CO's barrier to burning among O on Rh (with 0.44 of a layer, against the measured 0.5), and the mean absolute error was 0.18 eV (20% of the mean size) in rev-vdW-DF2, 0.33 (37%) in r²SCAN+rVV10, 0.18 (21%) in optB88-vdW and 0.27 (30%) in RPBE. These are too few for a pass.", "A lower arrangement may exist. A fragment that is no step's reactant has seldom had such a start.", "Of 161 random states and tops on covered faces, a search twice as long from another seed found one lower by over 0.1 eV for 29 (18%), by 1.12 eV at most, and only a higher one for 25. It found one for 1 of the 2 that had none.", "In 14 random cases with no spin in the narrower cells, VASP's r²SCAN+rVV10 gave the saddles' heights over their two ends within 0.008 eV of this program's on average (1.0% of their mean size), and 0.04 eV at worst."], "outcome": "The top is a saddle that was converged on DFT's forces, with a negative curvature along its mode. DFT relaxations from its two sides gave the structures before and after it. Those could stop at 0.05 eV/Å, so either may be a shelf and no true minimum.", "top_above_the_reactants_eV": {"covered": {"rev-vdW-DF2": 0.97, "r²SCAN+rVV10": 0.83, "optB88-vdW": 1.01, "RPBE": 1.6, "range": "0.77 eV, 70% of their mean size (0.18 eV without RPBE)"}, "clean": {"rev-vdW-DF2": 0.51, "r²SCAN+rVV10": 0.4, "optB88-vdW": 0.58, "RPBE": 1.08}}, "top_above_the_free_molecule_eV": {"covered": {"rev-vdW-DF2": -0.54, "r²SCAN+rVV10": -1.03, "optB88-vdW": -0.66, "RPBE": 1.68, "range": "2.71 eV, 277% of their mean size (0.49 eV without RPBE)", "signs": "differ, but only by RPBE's"}, "clean": {"rev-vdW-DF2": -0.83, "r²SCAN+rVV10": -1.25, "optB88-vdW": -0.88, "RPBE": 1.32}}, "rise_of_the_top_from_the_clean_face_eV": {"rev-vdW-DF2": 0.28, "r²SCAN+rVV10": 0.23, "optB88-vdW": 0.22, "RPBE": 0.36, "range": "0.14 eV, 51% of their mean size (0.06 eV without RPBE)", "signs": "agree"}, "rates": {"about": "By transition-state theory, at kT/h over the highest in free energy of the top and the two sides, with no tunnelling, diffusion or count of equivalent paths. Where two fragments meet, a constant is per site, and is to be multiplied by both coverages. The adsorbate's atoms vibrate harmonically on a rigid slab, with imaginary modes and those under 50 cm⁻¹ raised to that, which understates the entropy of what is loosely bound. They leave out the layer's own vibrations and the entropy of its arrangements. The products apart have no energy here, so no rise to them is counted.", "°C": [200, 300, 400], "forward": {"rev-vdW-DF2_zero_point_change_to_the_top_eV": -0.23, "rev-vdW-DF2_prefactor_over_the_top_at_300_°C_per_s": "5.9e+12", "log10_rate_constant_per_s": {"rev-vdW-DF2": [4.8, 6.2, 7.3], "r²SCAN+rVV10": [6.3, 7.5, 8.4], "optB88-vdW": [4.3, 5.9, 7.0], "RPBE": [-1.9, 0.7, 2.6], "range": [8.2, 6.8, 5.8], "range_without_RPBE": [2.0, 1.6, 1.4]}}, "from_the_gas": {"about": "Of an ideal gas that is trapped at every collision, and then either leaves or takes this step, on 15 sites a nm². It assumes a free way to where the path begins, which may be a ready hole in the layer, so the real chance may be orders of magnitude lower.", "collisions_per_site_and_s_at_10_Pa": [4100.0, 3700.0, 3400.0], "log10_chance_per_collision_if_the_way_in_is_free": {"rev-vdW-DF2": [0.0, -0.1, -0.3], "r²SCAN+rVV10": [0.0, 0.0, 0.0], "optB88-vdW": [0.0, 0.0, 0.0], "RPBE": [-21.8, -18.8, -16.6], "range": [21.8, 18.8, 16.6], "range_without_RPBE": [0.0, 0.1, 0.3]}}}, "in_rev-vdW-DF2": {"apart": {"Ir(EtCp)(cod)*": "C to 1 Ir", "H*": "H to 1 Ir"}, "along_the_path": {"before": {"eV_against_the_top_on_the_structures_mesh": -0.66, "parting_C20–H21_Å": 1.14, "bonded": "no bond to the slab"}, "top": {"eV_against_the_top_on_the_structures_mesh": 0.0, "parting_C20–H21_Å": 1.81, "bonded": "C to 1 Ir; H to 1 Ir (×2)"}, "after": {"eV_against_the_top_on_the_structures_mesh": -0.18, "parting_C20–H21_Å": 2.5, "bonded": "C to 1 Ir; H to 3 Ir; H to 1 Ir"}}, "at_the_top": {"bonds_to_the_slab_Å": {"C20–Ir(s)": [2.21], "H21–Ir(s)": [1.62], "H23–Ir(s)": [1.89]}, "own_bonds_Å": {"C2–C6": 1.53, "Ir1–C9": 2.31, "C6–C9": 1.5, "Ir1–C10": 2.25, "C9–C10": 1.44, "Ir1–C12": 2.25, "C10–C12": 1.44, "Ir1–C14": 2.21, "C12–C14": 1.43, "Ir1–C16": 2.25, "C9–C16": 1.43, "C14–C16": 1.45, "Ir1–C18": 2.12, "Ir1–C20": 2.18, "C18–C20": 1.44, "C20–C22": 1.5, "C22–H23": 1.19, "C22–C25": 1.54, "Ir1–C28": 2.17, "C25–C28": 1.51, "Ir1–C30": 2.13, "C28–C30": 1.43, "C30–C32": 1.52, "C18–C35": 1.53, "C32–C35": 1.54}, "bader_charge_e": 0.37, "bader_charges_e": {"Ir1": 0.55, "C2": 0.03, "C6": 0.07, "C9": -0.05, "C10": -0.13, "C12": -0.09, "C14": -0.11, "C16": -0.1, "C18": -0.09, "C20": -0.21, "C22": 0.03, "C25": 0.05, "C28": -0.09, "C30": -0.08, "C32": 0.06, "C35": 0.04}, "work_function_eV": {"the_layer_alone": 6.11, "with_it": 4.6}, "wavenumbers_cm-1": "614i 26 30 42 51 65 73 86 115 122 144 155 209 214 232 244 259 273 293 309 327 334 356 373 409 415 434 487 521 565 574 600 630 661 693 762 781 791 801 810 816 829 832 864 871 884 886 896 933 954 972 974 988 999 1002 1025 1041 1042 1048 1056 1078 1129 1156 1182 1186 1194 1208 1216 1241 1248 1251 1276 1292 1300 1311 1327 1338 1340 1353 1359 1366 1375 1413 1415 1431 1435 1440 1448 1461 1464 1927 1992 2905 2908 2935 2946 2946 2959 2969 2978 2982 2999 3006 3006 3012 3023 3037 3075 3127 3141 3149", "to_the_nearest_spectators_Å": ["H19–O(l) 2.34", "H21–O(l) 2.62", "H5–O(l) 2.86"], "structure_Å": "Ir1 0.00 0.00 4.07; C2 -2.77 2.67 4.41; H3 -2.85 2.65 5.51; H4 -1.73 2.94 4.16; H5 -3.43 3.46 4.03; C6 -3.14 1.33 3.79; H7 -3.10 1.40 2.69; H8 -4.20 1.09 4.02; C9 -2.30 0.17 4.22; C10 -1.92 -0.94 3.38; H11 -2.23 -1.06 2.34; C12 -1.19 -1.91 4.16; H13 -0.82 -2.87 3.80; C14 -1.04 -1.36 5.47; H15 -0.53 -1.83 6.30; C16 -1.73 -0.09 5.50; H17 -1.80 0.56 6.37; C18 0.61 1.65 2.89; H19 -0.28 2.08 2.41; C20 1.11 0.46 2.26; H21 -0.18 -0.48 1.40; C22 2.47 -0.13 2.50; H23 3.27 0.31 1.74; H24 2.44 -1.21 2.31; C25 3.09 0.11 3.89; H26 3.55 1.11 3.96; H27 3.89 -0.62 4.04; C28 1.99 -0.08 4.91; H29 2.08 -0.98 5.52; C30 1.26 1.02 5.46; H31 0.87 0.88 6.47; C32 1.50 2.48 5.09; H33 0.69 3.07 5.54; H34 2.44 2.84 5.55; C35 1.50 2.70 3.57; H36 1.10 3.70 3.33; H37 2.51 2.67 3.15; Ir(s) 0.59 0.18 0.13; Ir(s) 3.31 0.10 -0.13; O(l) -0.71 4.06 1.25; O(l) 0.61 -2.97 1.23; O(l) -3.54 4.02 1.23"}}, "doubts": ["The barrier to getting through the layer from the gas has no estimate here, and may be what limits this step."], "run_times": ["a search for a fragment's layers with the learned potential PET-MAD (179 atoms): 2,130 s on 16 vCPUs (AMD EPYC).", "anneals by molecular dynamics, and relaxations with a learned potential, and not DFT (158 atoms): 141 s on one shared H100.", "relaxations with a learned potential, and not DFT (158 atoms): 1 s on one shared H100.", "rev-vdW-DF2 relaxation of a slab in our DFT code, 4 runs (158 atoms): 162 to 243 s each on 16 vCPUs (AMD EPYC).", "a run of our DFT code that needed more memory, 3 runs (158 to 195 atoms): 204 to 569 s each on 16 vCPUs (AMD EPYC, Intel Xeon).", "rev-vdW-DF2 single point on a slab in our DFT code, with a search for lower electronic states, 3 runs (158 to 195 atoms): 683 to 915 s each on 32 vCPUs (AMD EPYC).", "a search for a fragment's poses with the learned potential PET-MAD (187 atoms): 888 s on 16 vCPUs (AMD EPYC).", "a search for a step's saddles with the learned potential PET-MAD, 2 runs (187 to 195 atoms): 1,685 to 2,516 s each on 16 vCPUs (AMD EPYC, Intel Xeon).", "a search for a fragment's poses among spectators with the learned potential PET-MAD (195 atoms): 844 s on 16 vCPUs (AMD EPYC).", "rev-vdW-DF2 search for a saddle and its ends in our DFT code, with the learned potential PET-MAD choosing the steps (195 atoms): 3,139 s on 16 vCPUs (AMD EPYC).", "r²SCAN+rVV10 single point on a slab in our DFT code, with a search for lower electronic states, 2 runs (158 to 195 atoms): 733 to 903 s each on 16 vCPUs (AMD EPYC).", "optB88-vdW single point on a slab in our DFT code, with a search for lower electronic states, 2 runs (158 to 195 atoms): 217 to 477 s each on 16 vCPUs (AMD EPYC, Intel Xeon).", "RPBE single point on a slab in our DFT code, with a search for lower electronic states, 2 runs (158 to 195 atoms): 166 to 303 s each on 16 vCPUs (AMD EPYC, Intel Xeon).", "rev-vdW-DF2 single point on a slab in our DFT code, with a search for lower electronic states (158 atoms): 92 s on 16 vCPUs (AMD EPYC).", "rev-vdW-DF2 force constants of an adsorbate by finite differences in our DFT code, 7 runs (195 atoms): 2,459 to 8,010 s each on 16 vCPUs (AMD EPYC, Intel Xeon)."]}